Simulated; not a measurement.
{"material": "Fd-3m HfW₂(100) on P6₃/mcm Zr₅Ge₃(10-10)", "family": "joints between two conductors", "design": {"substrate": "Zr5Ge3", "film": "HfW2", "fit": 1}, "method": "One abrupt interface between two stoichiometric slabs in vacuum, at 0 K, with the film strained to the substrate. Indices are on the axes of each space group's standard setting. Each crystal was relaxed beforehand in r²SCAN+rVV10 in VASP. The learned potential PET-MAD ranked its faces and endings, and with D3 chose the arrangement, and but for magnetic metals and some other magnets set the film's thinning and inner displacements and each slab's far face, which DFT holds as they are. r²SCAN+rVV10 in our DFT code (PAW, 480 eV, dipole correction) relaxed up to 6 Å on each side of the interface, and the same atoms of each slab alone, for up to three pairs of endings. The values are those of the pair with the highest work of separation less the cost of its two cuts, which is the potential's less what the bare slabs gain in DFT.", "check_against_measurements": {"summary": "The works were compared with published values for 30 pairs. The 6 pairs of solid elements, whose values rest on estimated surface energies, were 0.27 J/m² off (root mean square), but the 24 of a metal on a carbide, nitride or boride, mostly measured as liquid drops and then raised by 28% (the median by which the solid metals' calculated surface energies exceed their liquids' measured surface tensions), were 1.3 J/m² too high on average, and their differences hardly beat predicting none (1.15 against 1.26 J/m²). The work functions of 41 faces, nearly all of elements, were 0.31 eV off, and 0.11 eV too low on average. Works between other compounds, and the distance, are unchecked. About a fifth of the library was added after this comparison: most of its magnets, ordered alloys and semimetals, every crystal of over 24 atoms, and those with Pr, Nd or a noble gas.", "properties": {"work of separation": {"bar": "missed, with an error in a change of 1.18 J/m², against a bar of 0.45 and 1.44 for predicting no change", "least_change_taken_as_resolved": "1.45 J/m²"}, "contact potential": {"bar": "missed, with an error in a change of 0.41 eV, against a bar of 0.30 and 0.82 for predicting no change", "least_change_taken_as_resolved": "0.45 eV"}}}, "warnings": ["Nothing tests how far the two crystals would react in time, or whether this interface could be grown. Other faces, endings or oxygen contents can give very different values."], "caution": "Some of these results are doubtful; see the notes after them.", "substrate": {"formula": "Zr5Ge3", "space_group": "P6_3/mcm", "lattice_lengths_A": [8.062, 8.062, 5.594], "face": "(10-10)", "cells_in_the_ending": 1, "outer_planes_before_relaxing": "Zr₂, Zr₂ at 0.6 Å, Ge₂ at 0.9 Å, Ge₂ at 2.5 Å", "on_the_relaxed_bare_face": "each element's outermost atom lies at a depth of 0.0 Å for Zr and 0.3 Å for Ge", "bare_work_function_eV": 3.6}, "film": {"formula": "HfW2", "space_group": "Fd-3m", "lattice_lengths_A": [7.558, 7.558, 7.558], "face": "(100)", "cells_in_the_ending": 1, "outer_planes_before_relaxing": "W₂, Hf at 0.9 Å, W₂ at 1.9 Å, Hf at 2.8 Å", "on_the_relaxed_bare_face": "each element's outermost atom lies at a depth of 0.0 Å for W and 0.8 Å for Hf", "note": "The lattice lengths are the unstrained crystal's, and the bare levels the strained film's.", "bare_work_function_eV": 4.22}, "fit": "3 cells of HfW₂(100) on 2 of Zr₅Ge₃(10-10), with [011] along [0001], in 90.2 Å² and 127 atoms; the film is strained by +4.7% and +0.6% in the plane and −2.1% along its normal", "values": {"work_of_separation_J_per_m2": 4.64, "shortest_distance_across_A": 2.61, "contact_potential_eV": 0.62}, "standard_errors": {}, "definitions": {"work_of_separation_J_per_m2": "The energy to part the interface into two relaxed slabs, with the film still strained.", "shortest_distance_across_A": "The shortest distance between an atom of the substrate and one of the film.", "contact_potential_eV": "The film's work function less the substrate's, on the bare faces that join."}, "search": ["the learned potential PET-MAD, with D3's dispersion, relaxed 48 placings of 6 pairs of endings, and has a work of separation of 4.54 J/m² for this one", "Zr₅Ge₃ ends, before relaxing and in one cell of its face, in Zr₂, Zr₂ at 0.6 Å, Ge₂ at 0.9 Å, Ge₂ at 2.5 Å", "HfW₂ ends, before relaxing and in one cell of its face, in W₂, Hf at 0.9 Å, W₂ at 1.9 Å, Hf at 2.8 Å"], "other_endings": ["in the same DFT with Zr₅Ge₃ ending in Ge₂, Zr₂ at 0.4 Å, Zr₂ at 0.9 Å, Zr₂Ge₂ at 2.7 Å, which ranks 0.47 J/m² behind: contact potential −0.16 eV and work of separation 4.13 J/m², with a bare work function of 4.38 eV for Zr₅Ge₃ and W–Ge nearest across (its joined cell's furthest atom, of Zr, moved 1.92 Å; less sure, for a rearranged joined cell)", "in the same DFT with Zr₅Ge₃ ending in Ge₂, Zr₂ at 0.4 Å, Zr₂ at 0.9 Å, Zr₂Ge₂ at 2.7 Å and HfW₂ ending in Hf, W₂ at 0.9 Å, Hf at 1.9 Å, W₂ at 2.8 Å, which ranks 0.86 J/m² behind: contact potential −0.58 eV and work of separation 3.74 J/m², with a bare work function of 4.38 eV for Zr₅Ge₃, a bare work function of 3.80 eV for HfW₂ and Hf–Zr nearest across (its joined cell's furthest atom, of Zr, moved 0.59 Å)"], "bonding": "shortest distance across 2.61 Å (W–Ge, the film's atom first); contacts within 1.17 times their covalent radii and 0.7 Å of both atoms' shortest: W–Ge 8.9 per nm² at 2.61–2.76 Å, W–Zr 28.8 per nm² at 2.84–3.35 Å, Hf–Ge 2.2 per nm² at 2.84–2.92 Å, Hf–Zr 11.1 per nm² at 3.23–3.41 Å", "structure": {"cell_A": [[5.594, 0.0, 0.0], [0.0, 16.123, 0.0], [0.0, 0.0, 40.32]], "symbols": "Zr Zr Ge Ge Zr Zr Zr Zr Ge Ge Ge Ge Zr Zr Zr Zr Zr Zr Ge Ge Zr Zr Zr Zr Ge Ge Ge Ge Zr Zr Zr Zr Zr Zr Ge Ge Zr Zr Zr Zr Ge Ge Ge Ge Zr Zr Zr Zr Zr Zr Ge Ge Zr Zr Zr Zr Ge Ge Ge Ge Zr Zr Zr Zr Hf W W Hf W W Hf W W Hf W W Hf W W Hf W W Hf W W Hf W W Hf W W Hf W W Hf W W Hf W W Hf W W Hf W W Hf W W Hf W W Hf W W Hf W W Hf W W Hf W W Hf W W", "substrate_atoms": 64, "positions_from_the_learned_potential_A": [[1.39, 2.22, 7.41], [4.19, 5.84, 7.41], [1.4, 5.01, 7.38], [4.2, 3.06, 7.38], [1.4, 7.06, 9.1], [4.2, 1.0, 9.1], [2.8, 4.03, 9.7], [5.59, 4.03, 9.7], [4.2, 6.5, 10.04], [1.4, 1.56, 10.04], [1.4, 5.6, 11.62], [4.2, 2.46, 11.61], [2.8, 8.06, 12.0], [0.0, 8.06, 12.0], [4.2, 5.05, 12.55], [1.4, 3.01, 12.55], [1.4, 6.08, 14.32], [4.2, 1.98, 14.32], [1.4, 0.9, 14.32], [4.2, 7.16, 14.32], [1.42, 3.14, 15.81], [4.3, 5.23, 16.45], [2.82, 0.13, 16.98], [0.02, 15.98, 16.6], [4.34, 2.58, 17.05], [1.56, 5.73, 16.86], [3.03, 1.43, 19.65], [5.5, 6.47, 19.44], [4.31, 4.01, 20.37], [1.64, 3.83, 18.71], [0.14, 1.3, 19.16], [2.82, 6.73, 19.08], [1.39, 10.28, 7.41], [4.19, 13.9, 7.41], [1.4, 13.07, 7.38], [4.2, 11.12, 7.38], [1.4, 15.12, 9.1], [4.2, 9.06, 9.1], [2.8, 12.09, 9.7], [5.59, 12.09, 9.7], [4.2, 14.56, 10.04], [1.4, 9.62, 10.04], [1.4, 13.66, 11.62], [4.2, 10.52, 11.61], [2.8, 16.12, 12.0], [0.0, 16.12, 12.0], [4.2, 13.12, 12.55], [1.4, 11.07, 12.55], [1.4, 14.14, 14.32], [4.2, 10.05, 14.32], [1.4, 8.97, 14.32], [4.2, 15.22, 14.32], [1.47, 11.01, 16.12], [4.26, 13.07, 16.0], [2.87, 8.25, 16.57], [0.06, 8.08, 16.9], [4.29, 10.58, 17.11], [1.51, 13.57, 16.86], [1.61, 9.6, 18.81], [1.35, 14.85, 19.08], [2.88, 12.25, 18.95], [0.06, 12.21, 18.95], [4.31, 9.38, 20.05], [4.22, 14.88, 20.24], [1.47, 14.8, 32.94], [4.26, 0.02, 32.24], [4.26, 13.45, 32.24], [1.47, 1.36, 31.35], [2.86, 14.79, 30.45], [0.07, 14.79, 30.45], [4.26, 1.35, 29.55], [1.46, 13.44, 28.6], [1.46, 0.02, 28.6], [4.26, 14.79, 27.68], [0.06, 1.36, 26.76], [2.86, 1.36, 26.75], [1.46, 14.78, 25.83], [4.26, 16.12, 24.93], [4.26, 13.42, 24.89], [1.47, 1.36, 24.02], [2.87, 14.77, 23.08], [0.04, 14.76, 23.08], [4.3, 1.34, 22.21], [1.45, 13.42, 21.24], [1.48, 0.03, 21.35], [1.47, 9.42, 32.94], [4.26, 10.77, 32.24], [4.26, 8.07, 32.24], [1.47, 12.1, 31.35], [2.86, 9.42, 30.45], [0.07, 9.42, 30.45], [4.26, 12.1, 29.55], [1.46, 8.07, 28.6], [1.46, 10.76, 28.6], [4.26, 9.42, 27.68], [0.06, 12.11, 26.76], [2.86, 12.11, 26.75], [1.46, 9.42, 25.8], [4.26, 10.75, 24.86], [4.25, 8.09, 24.87], [1.46, 12.08, 23.95], [2.87, 9.42, 22.96], [0.06, 9.41, 22.96], [4.26, 12.1, 22.02], [1.41, 8.08, 21.13], [1.48, 10.82, 21.14], [1.47, 4.05, 32.94], [4.26, 5.39, 32.24], [4.26, 2.7, 32.24], [1.47, 6.73, 31.35], [2.86, 4.05, 30.45], [0.07, 4.04, 30.45], [4.26, 6.73, 29.55], [1.46, 2.7, 28.6], [1.46, 5.39, 28.6], [4.26, 4.04, 27.68], [0.06, 6.73, 26.76], [2.86, 6.73, 26.75], [1.46, 4.06, 25.83], [4.26, 5.42, 24.91], [4.27, 2.71, 24.93], [1.46, 6.76, 23.94], [2.88, 4.05, 23.09], [0.06, 4.08, 23.09], [4.23, 6.76, 22.11], [1.46, 2.67, 21.32], [1.48, 5.4, 21.23]], "relaxed_positions_A": [[1.39, 2.22, 7.41], [4.19, 5.84, 7.41], [1.4, 5.01, 7.38], [4.2, 3.06, 7.38], [1.4, 7.06, 9.1], [4.2, 1.0, 9.1], [2.8, 4.03, 9.7], [5.59, 4.03, 9.7], [4.2, 6.5, 10.04], [1.4, 1.56, 10.04], [1.4, 5.6, 11.62], [4.2, 2.46, 11.61], [2.8, 8.06, 12.0], [0.0, 8.06, 12.0], [4.2, 5.05, 12.55], [1.4, 3.01, 12.55], [1.4, 6.08, 14.32], [4.2, 1.98, 14.32], [1.4, 0.9, 14.32], [4.2, 7.16, 14.32], [1.33, 3.11, 15.87], [4.24, 5.22, 16.43], [2.81, 0.1, 16.92], [-0.0, 15.97, 16.62], [4.31, 2.55, 17.01], [1.48, 5.69, 16.91], [3.06, 1.31, 19.69], [5.49, 6.55, 19.51], [4.4, 4.06, 20.42], [2.08, 3.68, 18.61], [0.16, 1.38, 19.14], [2.83, 6.72, 19.06], [1.39, 10.28, 7.41], [4.19, 13.9, 7.41], [1.4, 13.07, 7.38], [4.2, 11.12, 7.38], [1.4, 15.12, 9.1], [4.2, 9.06, 9.1], [2.8, 12.09, 9.7], [5.59, 12.09, 9.7], [4.2, 14.56, 10.04], [1.4, 9.62, 10.04], [1.4, 13.66, 11.62], [4.2, 10.52, 11.61], [2.8, 16.12, 12.0], [0.0, 16.12, 12.0], [4.2, 13.12, 12.55], [1.4, 11.07, 12.55], [1.4, 14.14, 14.32], [4.2, 10.05, 14.32], [1.4, 8.97, 14.32], [4.2, 15.22, 14.32], [1.45, 11.01, 16.13], [4.26, 13.07, 16.02], [2.83, 8.21, 16.56], [0.04, 8.08, 16.91], [4.24, 10.56, 17.11], [1.48, 13.56, 16.87], [1.63, 9.58, 18.84], [1.31, 14.88, 19.09], [2.88, 12.27, 18.99], [0.06, 12.15, 18.96], [4.33, 9.4, 20.11], [4.23, 14.89, 20.31], [1.49, 14.81, 32.93], [4.29, 0.04, 32.22], [4.28, 13.47, 32.22], [1.49, 1.37, 31.33], [2.88, 14.81, 30.44], [0.09, 14.81, 30.44], [4.28, 1.37, 29.53], [1.49, 13.46, 28.59], [1.49, 0.03, 28.59], [4.28, 14.81, 27.67], [0.09, 1.38, 26.74], [2.88, 1.38, 26.74], [1.48, 14.8, 25.84], [4.28, 16.14, 24.93], [4.28, 13.45, 24.9], [1.49, 1.38, 24.03], [2.88, 14.79, 23.08], [0.06, 14.79, 23.07], [4.32, 1.37, 22.24], [1.46, 13.43, 21.26], [1.48, 0.07, 21.38], [1.49, 9.44, 32.93], [4.29, 10.79, 32.22], [4.28, 8.09, 32.22], [1.49, 12.12, 31.33], [2.88, 9.44, 30.44], [0.09, 9.44, 30.44], [4.28, 12.12, 29.53], [1.49, 8.09, 28.59], [1.49, 10.78, 28.59], [4.28, 9.44, 27.67], [0.09, 12.12, 26.74], [2.88, 12.12, 26.74], [1.49, 9.44, 25.8], [4.28, 10.77, 24.87], [4.27, 8.11, 24.87], [1.48, 12.1, 23.96], [2.88, 9.45, 22.97], [0.08, 9.44, 22.98], [4.27, 12.12, 22.07], [1.44, 8.09, 21.16], [1.49, 10.83, 21.16], [1.49, 4.07, 32.93], [4.29, 5.41, 32.22], [4.28, 2.72, 32.22], [1.49, 6.75, 31.33], [2.88, 4.06, 30.44], [0.09, 4.06, 30.44], [4.28, 6.75, 29.53], [1.49, 2.72, 28.59], [1.49, 5.41, 28.59], [4.28, 4.06, 27.67], [0.09, 6.75, 26.74], [2.88, 6.75, 26.74], [1.49, 4.08, 25.83], [4.29, 5.44, 24.9], [4.29, 2.73, 24.92], [1.48, 6.78, 23.95], [2.91, 4.07, 23.09], [0.1, 4.1, 23.09], [4.25, 6.78, 22.14], [1.51, 2.71, 21.29], [1.54, 5.42, 21.23]], "largest_force_eV_per_A": 0.042}, "notes_on_the_results": {"warnings": ["The joined cell has rearranged, moving an atom of Zr in Zr₅Ge₃ by 2.9 Å, and another search could end elsewhere."]}, "run_times": ["structure search with the learned potential PET-MAD and D3 (127 atoms): 356 s on 16 vCPUs (AMD EPYC).", "r²SCAN+rVV10 relaxation of a slab in our DFT code, 7 runs (63 to 127 atoms): 109 to 1,411 s each on 16 vCPUs (Intel Xeon).", "r²SCAN+rVV10 single point of a slab in our DFT code, 7 runs (63 to 127 atoms): 64 to 628 s each on 16 vCPUs (Intel Xeon)."]}